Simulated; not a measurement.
{"formula": "AcGaAlH", "space_group": "P3m1", "property": "band gap", "method": {"name": "HSE06, without phonons or spin–orbit coupling, but for the values that name the coupling", "program": "dft", "known_error": "In our tests on 27 semiconductors to which it gave under 1 eV, HSE06 missed the measured gap by 0.2 eV on average."}, "notes": ["The change that spin–orbit coupling makes to the gap is from HSE06 made self-consistent with it.", "In our tests on 16 gaps under 4 eV, HSE06 with the coupling was 0.2 eV narrower than measured on average, and it can be 1 eV narrower in an ionic crystal."], "values": {"band_gap_eV": 0.27, "gap_type": "indirect", "valence_top_at": "A", "conduction_bottom_at": "K", "least_direct_gap_eV": 1.02, "least_direct_gap_at": "K", "band_gap_with_spin_orbit_eV": 0.2, "least_direct_gap_with_spin_orbit_eV": 0.95}, "structure": {"cell": {"a": 4.402, "c": 4.746}, "sites": [["Ac", "1a", 0, 0, 0], ["Ga", "1b", "1/3", "2/3", 0.4674], ["Al", "1c", "2/3", "1/3", 0.5178], ["H", "1c", "2/3", "1/3", 0.8989]], "relaxed_in": "r²SCAN", "starting_structure": "a calculated one from the Alexandria database"}, "ground_state": {"method": "r²SCAN", "program": "dft", "energy_above_hull_meV_per_atom": 0, "band_gap_eV": 0.17, "band_gap_with_spin_orbit_eV": 0.11, "magnetic_order": "none"}, "run_times": {"this_property": ["HSE06 single point with band energies, 2 runs (4 atoms): 6 s (4×4×4 k-mesh, bands at 1 k-point) and 15 s (180 k-points, bands at 5 k-points) on 16 vCPUs (AMD EPYC).", "HSE06+SOC single point with band energies (4 atoms, 4×4×4 k-mesh, bands at 1 k-point): 2.4 min on 16 vCPUs (AMD EPYC).", "Together these used 44 vCPU-minutes."]}}